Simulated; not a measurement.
{"formula": "Se2S", "space_group": "C2", "property": "point defect", "of": {"defect": "As on S's site"}, "method": {"name": "DD-RSH-CAM supercell at one k-point, with the atoms held where r²SCAN+rVV10 left them after a search in PBEsol, and corrected for its size", "program": "VASP 6.6.1, with our DFT code for the band gap and the permittivities, and pydefect 0.10.1 for the correction", "known_error": "Four deep acceptors' levels were 0.4 to 1.2 eV deeper than measured."}, "notes": ["Charges from +1 to −1 were calculated, in a supercell of 48 atoms whose images lie 11.5 Å apart. There, at one mean-value k-point, away from Γ, VASP relaxed ten defect structures with PBEsol, and then, with r²SCAN+rVV10, the best at each charge that the defect held. A relaxation stops, often at its first step in the second functional, once it is predicted to gain under 4 meV more in the first or 8 meV in the second, and that gain is counted. One that runs out of steps may have up to 50 meV left. The size correction (after Kumagai and Oba) uses a static permittivity of 6.5 to 12.2 by axis.", "Only the nearest neighbours are listed, so longer bonds may be left out.", "The remaining notes are on the crystal's structure and ground state.", "The gap in r²SCAN+rVV10 is typically 20 to 30% too narrow, by our tests."], "structure": {"cell": {"a": 7.288, "b": 4.448, "c": 4.824, "beta": 90.69}, "sites": [["Se", "4c", 0.1148, 0, 0.3256], ["S", "2a", 0, 0.6933, 0]], "relaxed_in": "r²SCAN+rVV10", "starting_structure": "a calculated one from the Alexandria database"}, "values": {"host_band_gap_eV": 2.26, "stable_charges": [0, -1], "transition_levels": [{"charges": "0/-1", "above_valence_band_eV": 1.08, "below_conduction_band_eV": 1.18}]}, "ground_state": {"method": "r²SCAN+rVV10", "program": "our DFT code", "energy_above_hull_meV_per_atom": 35, "magnetic_order": "none"}, "notes_on_the_results": {"notes": ["VASP then ran DD-RSH-CAM on three of the defect's structures and on the perfect cell, with the atoms held. Those are the states that were stable in r²SCAN or might become so, and the hybrid hasn't tested any other charge. The valence-band top is the perfect cell's highest level, moved by r²SCAN's step from its k-point to the true top, and the gap of 2.3 eV is DD-RSH-CAM's by our DFT code. DD-RSH-CAM's share of exact exchange falls from 100% at short range to 12% at long range, which is the inverse of the crystal's electronic permittivity, and is half way between at 0.4 Å.", "As the Fermi level rises through the gap, the defect's charge goes from 0 to −1. (0/−1) lies 1.08 eV above the valence-band top and 1.18 eV below the conduction-band bottom. No positive state was found to be stable in the gap (though the crossing (+1/0) lies only 0.30 eV inside the valence band).", "Counting from the valence-band top, the study from r²SCAN+rVV10's energies, in HSE06's gap of 2.0 eV, has (0/−1) at 0.57 eV. That puts (0/−1) 1.48 eV below HSE06's conduction-band bottom.", "At a charge of −1, it has 3 Se at 2.42 to 2.80 Å, where S had 2 Se at 2.24 Å, and lies 0.3 Å off the site. At a charge of 0, with one unpaired electron and 61% of the atoms' spin on one Se and one As, it has 3 Se at 2.43 to 2.64 Å, where S had 2 Se at 2.24 Å, and lies 0.3 Å off the site."]}, "run_times": {"this_property": ["Our DFT code, r²SCAN DFPT permittivity and Born charges with their ground state (3 atoms, 180 k-points, further k-points of its own for the field's response): 40 s on 4 vCPUs (AMD EPYC).", "Our DFT code, RPA@r²SCAN dielectric matrix at one q-point with its ground state (3 atoms, 9 k-points, 702 empty bands, 150 eV screening cutoff): 22 s on 4 vCPUs (Intel Xeon).", "Our DFT code, DD-RSH-CAM single point (3 atoms, 180 k-points): 22 s on 16 vCPUs (AMD EPYC).", "Our DFT code, DD-RSH-CAM's screened stand-in single point with band energies (3 atoms, 180 k-points, bands at 7 k-points): 52 s on 16 vCPUs (Intel Xeon).", "Our DFT code, r²SCAN single point, 2 runs (3 atoms): 6 s (128 k-points) and 9 s (486 k-points) on 4 vCPUs (Intel Xeon).", "Our DFT code, r²SCAN single point with band energies, 3 runs (3 atoms, 128 k-points): from 6 s (bands at 27 k-points) to 11 s (bands at 215 k-points) on 4 vCPUs (Intel Xeon), summing to 24 s.", "Our DFT code, HSE06 single point with band energies (3 atoms, 180 k-points, bands at 7 k-points): 59 s on 16 vCPUs (Intel Xeon).", "Our DFT code, r²SCAN single point with band energies (3 atoms, 240 k-points, bands at 4 k-points): 4 s on 4 vCPUs (AMD EPYC).", "Our DFT code, r²SCAN DFPT Γ-point phonons, permittivity and Born charges with their ground state (3 atoms, 180 k-points, further k-points of its own for the field's response): 17 s on 16 vCPUs (Intel Xeon).", "pydefect, finite-size charge corrections, 11 runs: 2 s each on 4 vCPUs, summing to 22 s.", "Its runs, timed or not, include those on the perfect crystal, and the semilocal search for the defect's structures."]}}